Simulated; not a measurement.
{"formula": "AgCrHfS4", "space_group": "Cm", "property": "piezoelectric response", "method": {"name": "r²SCAN, from the Berry phases and stresses of strained cells, the Born charges and the vibrations at Γ, at 0 K, with those charges from Berry phases, and with the electronic permittivity in PBEsol+U (U = 2.8 eV on Cr), in its magnetic order", "program": "dft", "known_error": "In our tests of r²SCAN on three crystals like wurtzite, d₃₃ was 2 to 20% from the measured one, and a soft crystal's coefficients, or those whose electrons' and atoms' parts largely cancel, can be much further off; none of those tests was on a magnet."}, "notes": ["The coefficients are the independent ones of one domain, in Voigt's notation, with x along a and y in the plane of a and b. e is for a held strain, and d for a free crystal. Both change sign in the inverted crystal.", "The values leave out spin–orbit coupling.", "The remaining notes are on the crystal's structure and ground state.", "r²SCAN can choose the wrong magnetic order, or give one to a crystal that really has none."], "caution": "Some of these results are doubtful; see the notes after them.", "values": {"largest_longitudinal_e_C_per_m2": 0.49, "largest_longitudinal_d_pC_per_N": null, "largest_shear_d_pC_per_N": null, "size_of_hydrostatic_d_pC_per_N": 11.6, "largest_longitudinal_g_mV_m_per_N": null, "largest_thickness_coupling_k2_percent": null, "largest_shear_thickness_coupling_k2_percent": null, "largest_clamped_film_e31f_C_per_m2": null, "largest_harvesting_figure_GPa": null, "e_C_per_m2": {"e11": 0.06, "e12": -0.04, "e13": 0.04, "e15": -0.09, "e24": 0.03, "e26": 0.62, "e31": 0.41, "e32": 0.19, "e33": -0.24, "e35": -0.15}, "d_pC_per_N": null, "elastic_constants_GPa": {"C11": 52.1, "C12": 25.9, "C13": 51.5, "C22": 141, "C23": 40.4, "C33": 104, "C44": 40.7, "C55": 30.3, "C66": 9.8, "C15": 5.5, "C25": 2.7, "C35": -17.7, "C46": -13.9}}, "structure": {"cell": {"a": 14.418, "b": 3.602, "c": 6.129, "beta": 116.98}, "sites": [["Ag", "2a", 0, 0, 0], ["Cr", "2a", 0.2532, 0, 0.2894], ["Hf", "2a", 0.7467, 0, 0.767], ["S", "2a", 0.135, 0, 0.4822], ["S", "2a", 0.358, 0, 0.0694], ["S", "2a", 0.6464, 0, 0.0186], ["S", "2a", 0.8591, 0, 0.5501]], "relaxed_in": "r²SCAN", "starting_structure": "a calculated one from the Materials Project"}, "ground_state": {"method": "r²SCAN", "program": "dft", "energy_above_hull_meV_per_atom": 27, "magnetic_order": "antiferromagnetic"}, "notes_on_the_results": {"notes": ["Perturbation theory here doesn't take r²SCAN with spin, so the electronic permittivity, on which k² and g rest in part, is PBEsol+U's. HSE06 gave no electronic permittivity. The response to a field didn't converge with the k-points of our usual mesh, and no finer one was run. So PBEsol stood in for HSE06, with a U of 2.8 eV on Cr. In our tests PBEsol+U's value was 8 to 34% above HSE06's in seven magnets, and 81% in one with a narrow gap, so it doesn't compare well with another crystal's in HSE06.", "The longitudinal e is largest in size along (x, y, z) = (0.58, 0.80, 0.13), at +0.49 C/m². Of that, −0.01 comes from the electrons with the atoms held, and +0.50 from the atoms' shifts, to which the vibration at 25 cm⁻¹ (76% Ag and 15% Hf, by kinetic energy) gives +0.28.", "The coupling k² of a plate's longitudinal thickness vibration is too unsure to count as a result, since a strain or a vibration is so soft that a small error in its stiffness would change it by more than a quarter. A shear thickness vibration's k² is too unsure to count as a result, since a small error in the forces would change it by more than a quarter.", "A clamped film's transverse coefficient e₃₁,f is too unsure to count as a result, since a small error in the forces would change it by more than a quarter.", "The strain coefficients d are too unsure to count one by one, since together they would change by more than a quarter with C₁₁, C₂₂, … C₆₆ each 1 GPa stiffer and the vibrations stiffer by their likely error. Most of that change comes from the vibrations, the lowest of which is at 25 cm⁻¹. So stiffened, the largest longitudinal d would be 29.4 pC/N, a plate's largest voltage coefficient g would be 126 mV m/N and the largest shear coefficient would be 72.4 pC/N. The hydrostatic coefficient, which is the polarisation that an equal pressure on all sides gives, is less sensitive, and is 11.6 pC/N in size.", "Those oversensitive figures came out as follows: the longitudinal k² 1.2%, the shear k² 18.9%, e₃₁,f 1.23 C/m², e₃₁,f²/ε 4.8 GPa, the largest longitudinal d 51.9 pC/N, a plate's largest g 195.5 mV m/N and the largest shear coefficient 130.2 pC/N.", "For comparison, the crystal was relaxed again and calculated wholly in PBEsol, with a U of 2.8 eV on Cr. Its volume there is 4.5% smaller. Its gap on the k-mesh is then 0.81 eV. That gives a largest longitudinal e of 0.31 C/m² and d of 19.5 pC/N. That relaxation, and any run in PBEsol with phonons or Berry phases, count in this record's times, but not in its values.", "The remaining notes are on the crystal's structure and ground state.", "Another structure of this formula, one from the Materials Project in space group Imma, lies 23 meV per atom below the crystal.", "Without a U, the gap in r²SCAN of a compound with moments on an open d shell can be several times too narrow."]}, "run_times": {"this_property": ["r²SCAN finite-difference Γ-point phonons with their ground state (14 atoms, 108 k-points, spin-polarised): 6.2 min on 16 vCPUs (AMD EPYC).", "r²SCAN single point with Berry-phase polarisation, 38 runs (14 atoms, spin-polarised): from 43 s (9×9×9 k-mesh) to 7.1 min (10×10×10 k-mesh) on 16 vCPUs, summing to 1.9 h.", "HSE06 single point (14 atoms, 36 k-points, spin-polarised): 55 s on 16 vCPUs (AMD EPYC).", "HSE06 DFPT permittivity and Born charges with their ground state (14 atoms, 36 k-points, spin-polarised): 40 min on 32 vCPUs (Intel Xeon).", "PBEsol+U single point (14 atoms, 40 k-points, spin-polarised): 17 s on 4 vCPUs (AMD EPYC).", "PBEsol+U single point, 3 runs (14 atoms, spin-polarised): from 11 s (144 k-points) to 22 s (288 k-points) on 16 vCPUs (AMD EPYC), summing to 47 s.", "PBEsol+U single point with band energies, 8 runs (14 atoms, spin-polarised): from 10 s (144 k-points, bands at 17 k-points) to 34 s (180 k-points, bands at 127 k-points) on 16 vCPUs (AMD EPYC), summing to 2.2 min.", "PBEsol+U DFPT permittivity and Born charges with their ground state (14 atoms, 108 k-points, 240-point k-mesh for the density and further k-points of its own for the field's response, spin-polarised): 5.0 min on 16 vCPUs (Intel Xeon).", "PBEsol+U relaxation (14 atoms, 80 k-points, spin-polarised, 7 steps): 20 s on 16 vCPUs (AMD EPYC).", "PBEsol+U DFPT Γ-point phonons, permittivity and Born charges with their ground state (14 atoms, 108 k-points, 240-point k-mesh for the density and further k-points of its own for the field's response, spin-polarised): 5.4 min on 16 vCPUs (AMD EPYC).", "PBEsol+U single point with Berry-phase polarisation, 9 runs (14 atoms, 13×13×13 k-mesh, spin-polarised): 2.2 to 5.4 min each on 32 vCPUs (Intel Xeon), summing to 31 min.", "Together these used 74 vCPU-hours."]}}